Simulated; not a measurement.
{"formula": "Mg2Pd5ZnB2", "space_group": "P4/mbm", "property": "electric field gradients and quadrupole couplings", "method": {"name": "r²SCAN", "program": "our DFT code", "known_error": "In our tests on 74 crystals, 83 quadrupole couplings of various elements lay typically 10% from the measured ones, and within 25% four times in five, though small ones can be far off."}, "notes": ["The gradients are for atoms at rest. Vzz is the tensor's principal value of largest size. A coupling is the size of eQVzz/h, for the isotope's tabulated quadrupole moment Q (Stone, IAEA, INDC(NDS)-0833, 2021). A site's number counts its element's sites in the structure's order."], "caution": "Some of these results are doubtful; see the notes after them.", "structure": {"cell": {"a": 9.332, "c": 3.08}, "sites": [["Mg", "4g", 0.1751, 0.6751, 0], ["Pd", "2c", 0, 0.5, 0.5], ["Pd", "8j", 0.0727, 0.2157, 0.5], ["Zn", "2a", 0, 0, 0], ["B", "4g", 0.3738, 0.8738, 0]], "relaxed_in": "r²SCAN", "starting_structure": "a calculated one from the Alexandria database"}, "values": {"sites": {"Mg": {"Vzz_1e21_V_per_m2": -0.39, "asymmetry": 0.82, "isotope": "25Mg", "quadrupole_coupling_size_MHz": 1.88, "highest_NQR_line_MHz": 0.511}, "Pd1": {"Vzz_1e21_V_per_m2": -7.34, "asymmetry": 0.37, "isotope": "105Pd", "quadrupole_coupling_size_MHz": 117, "highest_NQR_line_MHz": 34.3}, "Pd2": {"Vzz_1e21_V_per_m2": -3.88, "asymmetry": 0.35, "isotope": "105Pd", "quadrupole_coupling_size_MHz": 61.9, "highest_NQR_line_MHz": 18.2}, "Zn": {"Vzz_1e21_V_per_m2": 1.05, "asymmetry": 0.0, "isotope": "67Zn", "quadrupole_coupling_size_MHz": 3.1, "highest_NQR_line_MHz": 0.929}, "B": {"Vzz_1e21_V_per_m2": -0.5, "asymmetry": 0.39, "Vzz_axis": "along c", "isotope": "11B", "quadrupole_coupling_size_MHz": 0.488, "highest_NQR_line_MHz": 0.25}}}, "ground_state": {"method": "r²SCAN", "program": "our DFT code", "energy_above_hull_meV_per_atom": 78, "magnetic_order": "none"}, "notes_on_the_results": {"notes": ["By Löwdin's projections, B's p orbital along the axis of Vzz holds 0.92 electrons, and the two across it 0.91 each on average. These counts move charge from anions to cations, so they compare only between sites with like neighbours, and to about 0.03 electron. In our tests an imbalance of under 0.2 electron followed the gradient poorly.", "The gradient at Pd1 and Pd2 is what is left of large parts that cancel. In our repeats of gradients over 0.3 × 10²¹ V/m² that passed our other checks, our DFT code's and VASP's sizes differed by over a quarter at 3 of 36 sites of Pd and 12 of 55 of Pt.", "At Mg, Pd1, Pd2 and Zn, a coarser mesh of k-points may change the gradient by up to a quarter, or by 0.04 × 10²¹ V/m² where it is small.", "Where the asymmetry is near 1, Vzz's sign and axis say little."]}, "run_times": {"this_property": ["Our DFT code, r²SCAN single point with electric field gradients, 2 runs (20 atoms): 24 s (700 k-points) and 26 s (324 k-points) on 16 vCPUs (Intel Xeon).", "Our DFT code, r²SCAN single point (20 atoms, 324 k-points): 21 s on 16 vCPUs (Intel Xeon).", "Together these used 19 vCPU-minutes."]}}